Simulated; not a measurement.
{"formula": "Ti2VTe4", "space_group": "Cm", "property": "relaxed structure and formation energy", "method": {"name": "r²SCAN", "program": "dft", "known_error": "On compounds other than oxides and halides in our tests, it missed measured formation enthalpies by 0.06 eV per atom and volumes by 1.6% on average. Its competing phases and elements may have used any of our builds. Put on one zero, their energies agreed within 0.13 meV per atom in nine of ten, but about one magnetic run in fifty ended in another state."}, "notes": ["A learned potential took the relaxation's first steps, and DFT finished it. No distortion of lower symmetry was looked for, except any that an order of spins or orbitals brings, so the crystal may be unstable against one.", "The values with spin–orbit coupling rest on a further run, with no atom moved and the spins started along c. All the others leave it out.", "The hull is built from a list of measured and predicted phases of these elements, in the same method. Most of those were relaxed by a learned potential and then loosely by DFT, which in a few left the potential's cell as it was.", "In our tests the cohesive energies of 22 transition metals missed by 0.4 eV per atom on average, and a compound carries its elements' errors in proportion.", "A label such as Ti1 counts that element's sites, in the structure's order.", "The formation energy is relative to ω-Ti (lower in r²SCAN than its usual form), bcc V and trigonal Te.", "The relaxed crystal is itself among the listed phases, one from the Materials Project.", "Its gap is called direct or indirect in the zone of the magnetic cell, which is twice as large as the crystal's primitive cell and folds its bands.", "r²SCAN can choose the wrong magnetic order, or give one to a crystal that really has none."], "caution": "Some of these results are doubtful; see the notes after them.", "structure": {"cell": {"a": 14.439, "b": 3.96, "c": 7.018, "beta": 118.48}, "sites": [["Ti", "2a", 0, 0, 0], ["Ti", "2a", 0.2417, 0, 0.2805], ["V", "2a", 0.496, 0, 0.5645], ["Te", "2a", 0.1318, 0, 0.8289], ["Te", "2a", 0.3627, 0, 0.7421], ["Te", "2a", 0.612, 0, 0.323], ["Te", "2a", 0.8785, 0, 0.2499]], "relaxed_in": "r²SCAN", "before_relaxation": {"source": "a calculated one from the Materials Project", "space_group": "Cm", "cell": {"a": 14.275, "b": 3.881, "c": 6.99, "beta": 118.59}, "sites": [["Ti", "2a", 0, 0, 0], ["Ti", "2a", 0.2474, 0, 0.2906], ["V", "2a", 0.5002, 0, 0.5885], ["Te", "2a", 0.1396, 0, 0.8391], ["Te", "2a", 0.3581, 0, 0.7422], ["Te", "2a", 0.6135, 0, 0.3309], ["Te", "2a", 0.8868, 0, 0.2643]]}}, "values": {"formation_energy_eV_per_atom": -0.782, "energy_above_hull_meV_per_atom": 28, "cohesive_energy_eV_per_atom": 4.08, "band_gap_eV": 0.06, "gap_is_direct": false, "least_direct_gap_eV": 0.17, "density_g_per_cm3": 6.19, "volume_Å3_per_atom": 25.19, "magnetic_order": "antiferromagnetic", "kind_of_order_is_decided_in_this_method": false, "net_moment_μB_per_formula_unit": 0.0, "formation_energy_with_spin_orbit_eV_per_atom": -0.773, "band_gap_with_spin_orbit_eV": 0.0, "dimensions_of_bonding": 3, "is_polar": true, "nearest_neighbours_Å": {"Ti–Te": 2.69, "V–Te": 2.75}, "neighbours": {"Ti1": "6 Te at 2.69 to 3.01 Å and 1 Ti at 3.08 Å [TiTe₆ octahedron, uneven bonds, angles 79 to 98°]", "Ti2": "6 Te at 2.79 to 2.88 Å, 1 Ti at 3.08 Å and 1 V at 3.24 Å [TiTe₆ octahedron, angles 87 to 94°]", "V": "6 Te at 2.75 to 2.90 Å and 1 Ti at 3.24 Å [VTe₆ octahedron, angles 81 to 97°]", "Te1": "2 Ti at 2.69 and 2.79 Å and 2 V at 2.78 Å", "Te2": "1 V at 2.75 Å and 3 Ti (2 at 2.78 and 1 at 2.85 Å)", "Te3": "4 Ti (2 at 2.84 and 2 at 2.86 Å) and 1 V at 2.90 Å", "Te4": "2 V at 2.85 Å and 3 Ti (2 at 2.88 and 1 at 3.01 Å)"}, "shortest_distances_of_other_pairs_Å": {"V–V": 3.96}, "lowest_mixture_of_other_formulas": [{"formula": "Ti5Te8", "space_group": "C2/m", "share_of_atoms": 0.464, "formation_energy_eV_per_atom": -0.856, "structure_is_from": "the Materials Project"}, {"formula": "VTe", "space_group": "P6_3/mmc", "share_of_atoms": 0.286, "formation_energy_eV_per_atom": -0.635, "structure_is_from": "the Materials Project"}, {"formula": "Ti3Te4", "space_group": "C2/m", "share_of_atoms": 0.25, "formation_energy_eV_per_atom": -0.864, "structure_is_from": "the Materials Project"}], "energy_above_that_mixture_meV_per_atom": 13}, "notes_on_the_results": {"notes": ["Through its 6 Te, Ti1 shares a face with 1 Ti, edges with 2 Ti and 4 V, and corners with 6 Ti (Ti–Te–Ti 123 to 131°). Through its 6 Te, Ti2 shares faces with 1 Ti and 1 V, edges with 2 Ti, and corners with 6 Ti (Ti–Te–Ti 123 to 131°) and 6 V. Through its 6 Te, V shares a face with 1 Ti, edges with 4 Ti and 2 V, and corners with 6 Ti.", "The crystal lies 28 meV per atom above another structure of this formula, one from the Materials Project in space group C2/m. That structure has a formation energy of −0.810 eV per atom and 25.0 Å³ per atom, and is listed with 7 atoms in its primitive cell. On its own mesh of k-points, that structure's gap is zero in r²SCAN (a full calculation may find another magnetic order, and a gap that differs by about 1 eV).", "The magnetic order is undecided, since the lowest states are too close to rank with confidence.", "In its magnetic order, a distortion strains the crystal by up to 0.4% and shifts atoms by up to 0.02 Å, which is averaged out in the structure that is given.", "With spin–orbit coupling any gap is at most 0.03 eV.", "Calculated moments can open a gap as narrow as this crystal's in one that is really a metal, as r²SCAN's do in TaSe₂, though a real gap may also be wider."]}, "run_times": {"relaxation_and_ground_state": ["The learned potential PET-OMat, first guess at the structure, which DFT may not use (7 atoms): 8 s on 4 vCPUs (Intel Xeon).", "r²SCAN single point, 2 runs (7 atoms): 19 s (240 k-points, light settings) and 22 s (60 k-points, spin-polarised) on 4 vCPUs (AMD EPYC).", "r²SCAN single point, 20 runs (spin-polarised): from 13 s (7 atoms, 240 k-points, light settings) to 51 s (14 atoms, 280 k-points) on 16 vCPUs, summing to 8.9 min.", "r²SCAN relaxation (7 atoms, 240 k-points, spin-polarised, 9 steps): 3.6 min on 16 vCPUs (AMD EPYC).", "r²SCAN relaxation, 3 runs (spin-polarised): from 51 s (7 atoms, 240 k-points, 6 steps) to 2.0 min (14 atoms, 120 k-points, 6 steps) on 16 vCPUs (AMD EPYC), summing to 4.1 min.", "r²SCAN single point with band energies, 4 runs (14 atoms, spin-polarised): from 44 s (100 k-points, bands at 13 k-points) to 2.8 min (280 k-points, bands at 365 k-points) on 16 vCPUs (AMD EPYC), summing to 6.8 min.", "r²SCAN+SOC single point with band energies, 2 runs (14 atoms, 100 k-points): 3.3 min (bands at 13 k-points) and 4.2 min (with a search for the band edges over many further k-points) on 16 vCPUs (AMD EPYC).", "Together these used 8.3 vCPU-hours."]}}